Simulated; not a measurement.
{"formula": "Fe2MnGa", "space_group": "Fm-3m", "property": "relaxed structure and ground state", "method": {"name": "vdW-DF-cx", "program": "VASP 6.6.1", "in_general": "The crystal is relaxed with density functional theory in VASP, a plane-wave PAW code, using vdW-DF-cx, a nonlocal van der Waals functional, with spin. DFT starts from a learned potential's guess (PET-MAD or PET-OMat) where that lies near the starting structure, and from the starting structure too where the guess goes far. A few collinear magnetic orders are tried wherever a moment survives, and the relaxation keeps the starting symmetry unless such an order lowers it. All this is at 0 K, for perfectly ordered crystals, without zero-point energy, spin–orbit coupling or a Hubbard U. VASP gives the energies, forces and stresses, and our own optimiser moves the atoms and the cell, with the stress corrected for the finite cutoff.", "caveats": ["This functional's exchange is a GGA's, which makes a magnetic insulator's gap far too narrow, or closes it. In our test rev-vdW-DF2 gave NiCl₂ 1.0 eV, where HSE06 gave 4.2."]}, "notes": ["This functional's exchange is a GGA's, which makes a magnetic insulator's gap far too narrow, or closes it. In our test rev-vdW-DF2 gave NiCl₂ 1.0 eV, where HSE06 gave 4.2."], "values": {"volume_Å3_per_atom": 11.1, "density_g_per_cm3": 8.84, "formation_energy_eV_per_atom": -0.111, "band_gap_eV": 0.0, "magnetic_order": "antiferromagnetic", "net_spin_moment_μB_per_formula_unit": 0.0, "largest_atomic_spin_moment_μB": 2.25}, "structure": {"cell": {"a": 5.62}, "sites": [["Fe", "8c", 0.25, 0.25, 0.25], ["Mn", "4a", 0, 0, 0], ["Ga", "4b", 0.5, 0.5, 0.5]], "relaxed_in": "vdW-DF-cx", "starting_structure": "a calculated one from the Materials Project", "before_relaxation": {"space_group": "Fm-3m", "cell": {"a": 5.693}, "sites": [["Fe", "8c", 0.25, 0.25, 0.25], ["Mn", "4a", 0, 0, 0], ["Ga", "4b", 0.5, 0.5, 0.5]]}}, "notes_on_the_results": {"notes": ["Relaxed Fe₂MnGa: space group Fm-3m, 4 atoms in the primitive cell, 11.10 Å³ per atom, 8.84 g/cm³", "Neighbours: Fe has 4 Ga at 2.43 Å, 4 Mn at 2.43 Å and 6 Fe at 2.81 Å. Mn has 8 Fe at 2.43 Å and 6 Ga at 2.81 Å. Ga has 8 Fe at 2.43 Å and 6 Mn at 2.81 Å. The shortest Mn–Mn distance is 3.97 Å and Ga–Ga 3.97 Å.", "Formation energy: −0.111 eV per atom, from ferromagnetic bcc Fe (space group Im-3m), antiferromagnetic fcc Mn (space group Fm-3m, not its usual form) and α-Ga (space group Cmce).", "Magnetism: antiferromagnetic, with no net moment. Spins are opposed in half of the Mn–Mn pairs at 3.97 Å and in all at 5.62 Å. The spins form alternating (111) layers, 3.2 Å apart. The moments within atomic spheres, whose radii are about 0.4 of each atom's shortest bond and so grow with it, are Mn ±2.25 μB.", "This is the lowest state found from 13 collinear starts. On the structure relaxed from parallel spins, rougher runs with fewer k-points give the states these energies in meV per Mn, by the share of Mn–Mn pairs that are opposed: this order (half at 3.98 Å), −24; 2/3 at 3.98 Å, −24; parallel, 0; no moments, +645. With each relaxed and with the full k-points, this state lies 24 meV per Mn below parallel spins.", "Band gap (vdW-DF-cx): none, as the valence and conduction bands overlap, by at least 0.21 eV. The density of states at the Fermi level, averaged over about 0.1 eV, is 0.30 per eV per atom."]}, "run_times": {"this_calculation": ["The learned potential PET-OMat, first guess at the structure, which DFT may not use (4 atoms): 9 s on 4 vCPUs (AMD EPYC).", "VASP, vdW-DF-cx single point, 16 runs: from 30 s (4 atoms, 8×8×8 k-mesh, spin-polarised, light settings) to 6.3 min (4 atoms, 5×5×5 k-mesh, spin-polarised, light settings) on 16 vCPUs, summing to 34 min.", "The learned potential PET-OMat, finite-difference Hessian to precondition DFT's relaxation, 7 runs: from 7 s (4 atoms) to 9 s (8 atoms) on 4 vCPUs (Intel Xeon), summing to 54 s.", "VASP, vdW-DF-cx relaxation, 7 runs: from 43 s (4 atoms, 432 k-points, 2 steps) to 12 min (8 atoms, 1,372 k-points, spin-polarised, 3 steps) on 16 vCPUs, summing to 28 min.", "VASP, vdW-DF-cx single point with band energies (8 atoms, 1,372 k-points, bands at 676 k-points, spin-polarised): 22 min on 16 vCPUs (AMD EPYC).", "Together these used 23 vCPU-hours."]}}